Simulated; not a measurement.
{"material": "amorphous Al₆₀Si₂₃Ta₁₇ oxide", "nominal_atomic_percent": {"Al": 21.54, "O": 64.09, "Si": 8.26, "Ta": 6.1}, "how_its_cells_were_made": "The learned potential PET-MAD-S 1.6 cooled 6 melts of about 101 atoms (starting temperature 3400 to 4200 K) at 75 to 91 K/ps, with its pressure corrected to DFT's, to 45% of their starting temperature, and then to 300 K in a few ps. VASP, in r²SCAN+rVV10 without spin, then relaxed each glass's atoms and volume at 0 K. Springs kept the hot anions from pairing. So fast a quench leaves more disorder than a real glass has, and the composition may really crystallise or unmix.", "cells": 6, "density": {"method": "The volume that VASP's r²SCAN+rVV10 gave after the learned potential's quench.", "known_error": "It was 4% from the measured density (root mean square) in 45 oxide glasses and dense films.", "g_per_cm3": 4.0}, "thermal_conductivity": {"method": "Calculated by the harmonic theory of Allen and Feldman, in r²SCAN+rVV10 without spin, by our plane-wave PAW DFT code. That relaxed each cell's atoms again at its volume, to 0.003 eV/Å, and found its force constants by perturbation theory, at 500 eV and Γ. They were interpolated to 4×4×4 wavevectors, with the long-ranged forces of the Born charges. A mode's diffusivity sums its couplings to the others by the heat flux, and we gave that sum's delta function a Gaussian's standard deviation of 1.4 to 1.5 meV, which is four spacings of the lower half of the modes. The modes have Bose–Einstein statistics, and the structure is frozen at every temperature. Anharmonicity, the long free paths of sound waves, any electrons' heat and a film's interfaces are left out.", "known_error": "It usually reads low, and it failed its check on films. For about 55 bulk oxide glasses at room temperature, it gave a median 0.8 of the measured value, and 0.65 to 1.1 for eight in ten. About a quarter of those were measured as diffusivities, which we multiplied by our own heat capacities. For 19 oxide and nitride films the median was 0.8 too, but that range was 0.5 to 1.6, and it predicted the changes between one laboratory's films no better than assuming none. In–Zn and In–Ga–Zn oxides read 0.45 to 0.75, and no oxide of Hf or Zr could be checked. Other temperatures are nearly unchecked, and the cold values can be much lower still, as Si₃N₄'s was at 100 K.", "numerical_tests": "In tests on three to fourteen oxide cells each, other k-points, a higher cutoff or HSE06 moved the value at 300 K by under 2%. Twice the atoms moved Al₂O₃'s by 2%, and SiO₂'s by −1 ± 8%. VASP's force constants, with our own sum, agreed within 3% in two cells.", "cautions": ["Some of these results are doubtful; see the notes after them."], "at_300_k_w_per_m_k": 0.928, "its_standard_error_over_the_cells": 0.02, "by_cell_at_300_k_w_per_m_k": {"1": 0.935, "2": 0.897, "3": 0.984, "4": 0.874, "5": 0.95, "6": 0.926}, "thermal_diffusivity_at_300_k_mm2_per_s": 0.421, "by_temperature_w_per_m_k": {"100 K": 0.4, "150 K": 0.595, "200 K": 0.74, "250 K": 0.848, "300 K": 0.928, "400 K": 1.03, "500 K": 1.1, "600 K": 1.14}, "notes_on_the_results": {"cautions": ["In cell 5, some interpolated modes away from Γ are imaginary, and are left out."]}}, "minimum_thermal_conductivity": {"method": "Cahill and Pohl's formula, for comparison, with the speeds of sound from Voigt's averages of VASP's r²SCAN+rVV10 elastic constants. For those a learned potential proposed how the ions follow a strain.", "known_error": "For about 75 oxides and nitrides, the value at 300 K was a median 1.0 times the measured one, and 0.7 to 1.6 for eight in ten. Such cells' Young's moduli average about a fifth under the measured ones, so the speeds are probably a tenth low.", "longitudinal_and_transverse_speeds_km_per_s": [5.88, 3.34], "at_300_k_w_per_m_k": 1.1, "at_high_temperature_w_per_m_k": 1.3}, "thermodynamics": {"method": "Our harmonic sums over the same r²SCAN+rVV10 modes of our DFT code, at constant volume.", "known_error": "They weren't checked against measurements. They leave out anharmonicity, expansion, the glass transition and the configurational entropy.", "heat_capacity_j_per_g_k": {"100 K": 0.186, "150 K": 0.303, "200 K": 0.403, "250 K": 0.485, "300 K": 0.55, "400 K": 0.643, "500 K": 0.702, "600 K": 0.739}, "vibrational_entropy_at_300_k_j_per_k_and_mole_of_atoms": 14.9, "zero_point_energy_mev_per_atom": 90.5}, "vibrations": {"method": "Our sums over the same harmonic r²SCAN+rVV10 modes and Allen–Feldman diffusivities of our DFT code, with the cells pooled. A participation ratio is 1 where all atoms share a mode's energy equally.", "known_error": "They weren't checked against measurements. In four cells of various glasses, VASP's wavenumbers agreed within about 5 cm⁻¹ (root mean square). So small a cell describes the lowest band poorly, and overstates a localised mode's participation ratio.", "columns": ["per cent of the modes", "their mean diffusivity in mm²/s", "per cent of the conductivity at 300 K", "their mean participation ratio at Γ", "per cent of the infrared intensity at Γ, by the Born charges of every cell"], "by_wavenumber_per_cm": {"0 to 100": [5.1, 0.708, 13.2, 0.19, 0.3], "100 to 200": [12.2, 0.527, 22.5, 0.4, 1.7], "200 to 300": [14.4, 0.491, 22.9, 0.46, 4.5], "300 to 400": [13.8, 0.421, 16.9, 0.45, 8.7], "400 to 500": [11.4, 0.333, 9.6, 0.41, 9.8], "500 to 600": [10.1, 0.289, 6.2, 0.35, 12.5], "600 to 700": [8.7, 0.234, 3.6, 0.29, 14.4], "700 to 800": [7.6, 0.234, 2.5, 0.24, 14.6], "800 to 900": [5.8, 0.236, 1.5, 0.17, 12.6], "900 to 1000": [5.0, 0.19, 0.8, 0.13, 8.6], "1000 to 1100": [3.8, 0.167, 0.4, 0.1, 7.8], "1100 to 1200": [1.9, 0.141, 0.1, 0.05, 3.9], "1200 to 1300": [0.2, 0.038, 0.0, 0.02, 0.7]}}, "dielectric_response": {"method": "Perturbation theory in r²SCAN+rVV10 by our DFT code, on a shifted 2×2×2 mesh, with the ions' part from the harmonic modes at Γ. One soft mode can dominate that part in a cell, so these are medians over every cell.", "known_error": "These weren't themselves checked against measurements. In 356 oxide cells both constants were a median 2% above those of a method in VASP, whose static constant erred by about 25% against measured oxides. That one was 1.6 to 1.8 times too high for five of nine films with much La or Zr, and only 0.4 to 0.6 of the four highest measured constants, those of Nb₂O₅, SrTa₂O₆, LaLuO₃ and a bismuth borate.", "electronic_dielectric_constant": 2.91, "static_dielectric_constant": 8.38, "mean_born_charges_e": {"Al": 2.87, "O": -1.87, "Si": 3.32, "Ta": 4.95}}, "run_times": ["r²SCAN+rVV10 relaxation, perturbation theory with a field and Allen–Feldman sums in our DFT code, 6 runs (100 to 103 atoms): 361 to 430 s each on 16 vCPUs (AMD EPYC)."]}